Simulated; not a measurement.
{"formula": "C17H8Br2F4O2", "space_group": "P-1", "property": "spin–orbit splittings at the band edges", "method": {"name": "r²SCAN with spin–orbit coupling", "program": "dft", "known_error": "In our tests on 11 semiconductors with no atom heavier than tellurium, r²SCAN's split-off energies were typically 5% under the measured ones (in Carrier and Wei, arXiv:cond-mat/0403409), while its gaps are usually too narrow, and its spin splittings have had only one test against measurement (Sakano et al., arXiv:1205.3005)."}, "notes": ["The bands, and so the gap, were made self-consistent with spin–orbit coupling, with no atom moved.", "The crystal has an inversion, which with time reversal keeps every level twofold, so no band's spins are split.", "Coordinates of k are in the reciprocal axes of the conventional cell."], "caution": "The crystal's structure or ground state is in some doubt; see the notes after the results.", "structure": {"cell": {"a": 3.803, "b": 13.096, "c": 15.131, "alpha": 93.27, "beta": 97.17, "gamma": 93.41}, "sites": [["C", "2i", 0.011, 0.2411, 0.4176], ["C", "2i", 0.0193, 0.7317, 0.6705], ["C", "2i", 0.0873, 0.72, 0.4234], ["C", "2i", 0.0619, 0.1817, 0.601], ["C", "2i", 0.0677, 0.1568, 0.6955], ["C", "2i", 0.103, 0.6929, 0.517], ["C", "2i", 0.1654, 0.1446, 0.444], ["C", "2i", 0.1559, 0.6391, 0.693], ["C", "2i", 0.182, 0.1207, 0.538], ["C", "2i", 0.2373, 0.6002, 0.5402], ["C", "2i", 0.2618, 0.5726, 0.6277], ["C", "2i", 0.3405, 0.9298, 0.0499], ["C", "2i", 0.3515, 0.4362, 0.0569], ["C", "2i", 0.3776, 0.9039, 0.9615], ["C", "2i", 0.4267, 0.5394, 0.0836], ["C", "2i", 0.4223, 0.3973, 0.9742], ["C", "2i", 0.4612, 0.0262, 0.0891], ["H", "2i", 0.0665, 0.2172, 0.279], ["H", "2i", 0.2004, 0.844, 0.2855], ["H", "2i", 0.1724, 0.0825, 0.7066], ["H", "2i", 0.1771, 0.6183, 0.7617], ["H", "2i", 0.224, 0.2163, 0.74], ["H", "2i", 0.299, 0.0495, 0.5548], ["H", "2i", 0.3187, 0.5512, 0.4876], ["H", "2i", 0.3652, 0.5, 0.6453], ["O", "2i", 0.1983, 0.6637, 0.367], ["O", "2i", 0.2804, 0.0852, 0.3902], ["Br", "2i", 0.323, 0.5926, 0.194], ["Br", "2i", 0.3964, 0.0611, 0.2073], ["F", "2i", 0.182, 0.8616, 0.0965], ["F", "2i", 0.2052, 0.3729, 0.1101], ["F", "2i", 0.2517, 0.8118, 0.9256], ["F", "2i", 0.3371, 0.2989, 0.9505]], "relaxed_in": "r²SCAN+rVV10", "starting_structure": "a measured one from the Crystallography Open Database"}, "values": {"r²SCAN_gap_without_the_coupling_eV": 1.65, "r²SCAN_gap_with_the_coupling_eV": 1.64, "valence_top_at": "zone-boundary point k = (0, 0, 0.5)", "conduction_bottom_at": "zone-boundary point k = (0, 0, 0.5)", "valence_spin_splitting_meV": 0, "valence_spin_splitting_coefficient_α_eV_Å": 0, "conduction_spin_splitting_meV": 0, "conduction_spin_splitting_coefficient_α_eV_Å": 0}, "ground_state": {"method": "r²SCAN+rVV10", "program": "dft", "energy_above_hull_meV_per_atom": 319, "magnetic_order": "none"}, "notes_on_the_results": {"notes": ["Without the coupling, neither edge is a threefold level that lies clear of the other bands, so no split-off energy is given.", "The remaining notes are on the crystal's structure and ground state.", "In our tests on crystals of molecules, so narrow a gap in r²SCAN+rVV10 was typically 25 to 40% narrower than HSE06's, which may itself be too narrow."]}, "run_times": {"this_property": ["r²SCAN single point, 2 runs (66 atoms): 15 s (16 k-points) and 38 s (56 k-points) on 16 vCPUs (Intel Xeon).", "r²SCAN single point with band energies, 2 runs (66 atoms, 16 k-points): 25 s (bands at 7 k-points) and 30 s (bands at 60 k-points) on 16 vCPUs (Intel Xeon).", "r²SCAN+SOC single point with band energies (66 atoms, 16 k-points, with a search for the band edges over many further k-points): 66 s on 16 vCPUs (Intel Xeon).", "Together these used 46 vCPU-minutes."]}}